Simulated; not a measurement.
{"formula": "MgPd2Ga2", "space_group": "P4/mbm", "property": "relaxed structure and formation energy", "method": {"name": "r²SCAN", "program": "dft", "known_error": "On alloys and other crystals with few anions or none in our tests, it missed measured formation enthalpies by 0.05 eV per atom and volumes by 1.5% on average. Its competing phases and elements may have used any of our builds. Put on one zero, their energies agreed within 0.13 meV per atom in nine of ten, but about one magnetic run in fifty ended in another state."}, "notes": ["A learned potential took the relaxation's first steps, and DFT finished it. No distortion of lower symmetry was looked for, except any that an order of spins or orbitals brings, so the crystal may be unstable against one.", "The hull is built from a list of measured and predicted phases of these elements, in the same method. Most of those were relaxed by a learned potential and then loosely by DFT, which in a few left the potential's cell as it was.", "In our tests the cohesive energies of 22 transition metals missed by 0.4 eV per atom on average, and a compound carries its elements' errors in proportion.", "The states at the Fermi level are averaged over about 0.1 eV.", "The formation energy is relative to hcp Mg, fcc Pd (ferromagnetic in r²SCAN, unlike the real metal; the moments lower that metal by about 10 meV per Pd atom) and α-Ga."], "values": {"formation_energy_eV_per_atom": -0.564, "energy_above_hull_meV_per_atom": 55, "cohesive_energy_eV_per_atom": 3.68, "band_gap_eV": 0.0, "states_at_fermi_level_per_eV_per_atom": 0.2, "unenhanced_sommerfeld_coefficient_mJ_per_K2_per_mol_of_atoms": 0.47, "density_g_per_cm3": 7.9, "volume_Å3_per_atom": 15.83, "magnetic_order": "none", "dimensions_of_bonding": 3, "is_polar": false, "nearest_neighbours_Å": {"Pd–Ga": 2.57, "Mg–Pd": 2.72}, "neighbours": {"Mg": "4 Pd at 2.72 Å, 2 Mg at 3.11 Å and 8 Ga at 3.13 Å", "Pd": "6 Ga (2 at 2.57 and 4 at 2.63 Å), 2 Mg at 2.72 Å and 1 Pd at 2.98 Å", "Ga": "6 Pd (2 at 2.57 and 4 at 2.63 Å), 3 Ga (1 at 3.02 and 2 at 3.11 Å) and 4 Mg at 3.13 Å"}, "lowest_mixture_of_other_formulas": [{"formula": "MgPdGa", "space_group": "Pnma", "share_of_atoms": 0.6, "formation_energy_eV_per_atom": -0.594, "structure_is_by_analogy": true}, {"formula": "PdGa", "space_group": "P2_13", "share_of_atoms": 0.4, "formation_energy_eV_per_atom": -0.656, "structure_is_from": "the Materials Project"}], "energy_above_that_mixture_meV_per_atom": 55}, "structure": {"cell": {"a": 7.128, "c": 3.115}, "sites": [["Mg", "2a", 0, 0, 0], ["Pd", "4g", 0.1477, 0.6477, 0], ["Ga", "4h", 0.3503, 0.8503, 0.5]], "relaxed_in": "r²SCAN", "before_relaxation": {"source": "a calculated one from the Alexandria database", "space_group": "P4/mbm", "cell": {"a": 7.189, "c": 3.159}, "sites": [["Mg", "2a", 0, 0, 0], ["Pd", "4g", 0.1478, 0.6478, 0], ["Ga", "4h", 0.3502, 0.8502, 0.5]]}}, "notes_on_the_results": {"notes": ["Another structure of this formula, one from Alexandria in space group C2/c, lies 26 meV per atom below the crystal. That structure has a formation energy of −0.590 eV per atom and 16.0 Å³ per atom, and is listed with 10 atoms in its primitive cell. On its own mesh of k-points, that structure's gap is zero in r²SCAN.", "No lower state came from starting with parallel spins."]}, "run_times": {"relaxation_and_ground_state": ["The learned potential PET-MAD, first guess at the structure, which DFT may not use (10 atoms): 11 s on 4 vCPUs (AMD EPYC).", "r²SCAN single point, 5 runs (10 atoms): from 7 s (192 k-points, light settings) to 14 s (550 k-points) on 4 vCPUs (AMD EPYC), summing to 52 s.", "r²SCAN relaxation, 2 runs (10 atoms): 8 s (252 k-points, 5 steps) and 10 s (550 k-points, 4 steps) on 16 vCPUs.", "r²SCAN single point with band energies (10 atoms, 288 k-points, bands at 158 k-points): 7 s on 16 vCPUs (AMD EPYC).", "Together these used 11 vCPU-minutes."]}}